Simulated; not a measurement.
{"formula": "Ba2SrBi6Ta6O27", "space_group": "Immm", "property": "spin–orbit splittings at the band edges", "method": {"name": "r²SCAN with spin–orbit coupling", "program": "dft", "known_error": "In our tests on 11 semiconductors with no atom heavier than tellurium, r²SCAN's split-off energies were typically 5% under the measured ones (in Carrier and Wei, arXiv:cond-mat/0403409), while its gaps are usually too narrow, and its spin splittings have had only one test against measurement (Sakano et al., arXiv:1205.3005)."}, "notes": ["The bands, and so the gap, were made self-consistent with spin–orbit coupling, with no atom moved.", "The crystal has an inversion, which with time reversal keeps every level twofold, so no band's spins are split.", "But for a few atoms, the crystal's cell is nearly 3 copies of a smaller one. The smaller cell's bands and phonon branches are folded into this one's zone, so a gap may be direct, or a state or mode lie at Γ, only by that folding.", "Coordinates of k are in the reciprocal axes of the conventional cell.", "The remaining notes are on the crystal's structure and ground state.", "With spin–orbit coupling a gap in r²SCAN is usually too narrow, so it needn't be nearer the real one than the gap without."], "caution": "Some of these results are doubtful; see the notes after them.", "structure": {"cell": {"a": 3.925, "b": 11.78, "c": 24.777}, "sites": [["Ba", "4g", 0, 0.3335, 0], ["Sr", "2a", 0, 0, 0], ["Bi", "4i", 0, 0, 0.1983], ["Bi", "8l", 0, 0.3369, 0.2022], ["Ta", "4i", 0, 0, 0.4106], ["Ta", "8l", 0, 0.3359, 0.4131], ["O", "2c", 0.5, 0.5, 0], ["O", "4h", 0, 0.3307, 0.5], ["O", "4i", 0, 0, 0.3354], ["O", "4j", 0.5, 0, 0.0732], ["O", "4j", 0.5, 0, 0.2505], ["O", "4j", 0.5, 0, 0.4184], ["O", "8l", 0, 0.163, 0.0793], ["O", "8l", 0, 0.1678, 0.2501], ["O", "8l", 0, 0.1677, 0.4169], ["O", "8l", 0, 0.3502, 0.3378]], "relaxed_in": "r²SCAN", "starting_structure": "a calculated one from the Materials Project"}, "values": {"r²SCAN_gap_without_the_coupling_eV": 2.64, "r²SCAN_gap_with_the_coupling_eV": 2.22, "valence_top_at": "zone-boundary point k = (0.5, 0.5, 0)", "conduction_bottom_at": "zone-boundary point k = (0, 0, 1)", "valence_spin_splitting_meV": 0, "valence_spin_splitting_coefficient_α_eV_Å": 0, "conduction_spin_splitting_meV": 0, "conduction_spin_splitting_coefficient_α_eV_Å": 0}, "ground_state": {"method": "r²SCAN", "program": "dft", "energy_above_hull_meV_per_atom": 19, "magnetic_order": "none"}, "notes_on_the_results": {"notes": ["Without the coupling, the conduction edge at Γ has three levels within 78 meV. With it, the second pair of levels there lies 55 meV higher than the first, and the third 338 meV higher. The closest fit to one threefold level has a split-off energy of 306 meV, with the reverse of the coupling's sign in p orbitals. That doesn't count as a value, since without the coupling another level lies only 248 meV beyond them, and may be among those pairs.", "Without the coupling, the valence edge isn't a threefold level that lies clear of the other bands, so it gets no split-off energy.", "The remaining notes are on the crystal's structure and ground state.", "The ground state's band edges weren't searched for again with spin–orbit coupling, so its gap with that may be too wide.", "Without spin–orbit coupling, a wide gap in r²SCAN of an oxide of Bi is typically within about 10% of the measured edge of absorption."]}, "run_times": {"this_property": ["r²SCAN+SOC single point with band energies (42 atoms, 24 k-points, with a search for the band edges over many further k-points): 47 s on 16 vCPUs (AMD EPYC)."]}}